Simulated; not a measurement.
{"formula": "CaYCuSe3", "space_group": "P2_1/m", "property": "electric field gradients and quadrupole couplings", "method": {"name": "r²SCAN", "program": "dft", "known_error": "In our tests on 74 crystals, 83 quadrupole couplings of various elements lay typically 10% from the measured ones, and within 25% four times in five, though small ones can be far off."}, "notes": ["The gradients are for atoms at rest. Vzz is the tensor's principal value of largest size. A coupling is the size of eQVzz/h, for the isotope's tabulated quadrupole moment Q (Stone, IAEA, INDC(NDS)-0833, 2021). A site's number counts its element's sites in the structure's order.", "The remaining notes are on the crystal's structure and ground state.", "r²SCAN puts Cu's and Ag's filled d levels too high, so such a compound's gap is typically 0.6 to 1.1 eV too narrow, and can close."], "caution": "Some of these results are doubtful; see the notes after them.", "values": {"sites": {"Ca": {"Vzz_1e21_V_per_m2": -1.09, "asymmetry": 0.99, "isotope": "43Ca", "quadrupole_coupling_size_MHz": 1.08, "highest_NQR_line_MHz": 0.206}, "Y": {"Vzz_1e21_V_per_m2": -0.81, "asymmetry": 0.16}, "Cu": {"Vzz_1e21_V_per_m2": 1.23, "asymmetry": 0.36, "Vzz_axis": "at 16° to its shortest bond (to Se)", "isotope": "63Cu", "quadrupole_coupling_size_MHz": 6.54, "highest_NQR_line_MHz": 3.34}, "Se1": {"Vzz_1e21_V_per_m2": 7.85, "asymmetry": 0.13}, "Se2": {"Vzz_1e21_V_per_m2": -2.81, "asymmetry": 0.54}, "Se3": {"Vzz_1e21_V_per_m2": -11.3, "asymmetry": 0.45}}}, "structure": {"cell": {"a": 8.256, "b": 3.987, "c": 8.957, "beta": 102.48}, "sites": [["Ca", "2e", 0.1859, 0.25, 0.2442], ["Y", "2e", 0.6741, 0.25, 0.1715], ["Cu", "2e", 0.0792, 0.25, 0.5801], ["Se", "2e", 0.0904, 0.25, 0.8587], ["Se", "2e", 0.5759, 0.25, 0.8383], ["Se", "2e", 0.7695, 0.25, 0.4923]], "relaxed_in": "r²SCAN", "starting_structure": "a calculated one from the Alexandria database"}, "ground_state": {"method": "r²SCAN", "program": "dft", "energy_above_hull_meV_per_atom": 6, "magnetic_order": "none"}, "notes_on_the_results": {"notes": ["By Löwdin's projections, Cu's d orbitals hold 9.81 electrons, and dxy + dx²−y² − (dxz + dyz)/2 − dz² is +0.01, with z along the axis of Vzz. These counts move charge from anions to cations, so they compare only between sites with like neighbours, and to about 0.03 electron. A positive imbalance makes Vzz more positive, but uneven p orbitals, which aren't counted, often outweigh it.", "Where the asymmetry is near 1, Vzz's sign and axis say little.", "The remaining notes are on the crystal's structure and ground state.", "The crystal lies 6 meV per atom above another structure of this formula, one from OQMD in space group Pnma."]}, "run_times": {"this_property": ["r²SCAN single point with electric field gradients (12 atoms, 150 k-points): 37 s on 4 vCPUs (AMD EPYC).", "r²SCAN single point (12 atoms, 150 k-points): 35 s on 4 vCPUs (AMD EPYC).", "Together these used 4.8 vCPU-minutes."]}}